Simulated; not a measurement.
{"formula": "CaAgAl4", "space_group": "Cmcm", "property": "relaxed structure and formation energy", "method": {"name": "r²SCAN", "program": "dft", "known_error": "On alloys and other crystals with few anions or none in our tests, it missed measured formation enthalpies by 0.05 eV per atom and volumes by 1.5% on average. Its competing phases and elements may have used any of our builds. Put on one zero, their energies agreed within 0.13 meV per atom in nine of ten, but about one magnetic run in fifty ended in another state."}, "notes": ["A learned potential took the relaxation's first steps, and DFT finished it. No distortion of lower symmetry was looked for, except any that an order of spins or orbitals brings, so the crystal may be unstable against one.", "The hull is built from a list of measured and predicted phases of these elements, in the same method. Most of those were relaxed by a learned potential and then loosely by DFT, which in a few left the potential's cell as it was.", "In our tests the cohesive energies of 22 transition metals missed by 0.4 eV per atom on average, and a compound carries its elements' errors in proportion.", "The states at the Fermi level are averaged over about 0.1 eV.", "A label such as Al1 counts that element's sites, in the structure's order.", "The formation energy is relative to fcc Ca, fcc Ag and fcc Al.", "Our list of phases has no other structure of this formula, so none was compared."], "structure": {"cell": {"a": 4.244, "b": 15.76, "c": 6.946}, "sites": [["Ca", "4c", 0, 0.3789, 0.25], ["Ag", "4c", 0, 0.7302, 0.25], ["Al", "4a", 0, 0, 0], ["Al", "4c", 0, 0.5677, 0.25], ["Al", "8f", 0, 0.1742, 0.0566]], "relaxed_in": "r²SCAN", "before_relaxation": {"source": "a calculated one from the Alexandria database", "space_group": "Cmcm", "cell": {"a": 4.296, "b": 15.88, "c": 6.937}, "sites": [["Ca", "4c", 0, 0.3789, 0.25], ["Ag", "4c", 0, 0.7295, 0.25], ["Al", "4a", 0, 0, 0], ["Al", "4c", 0, 0.5663, 0.25], ["Al", "8f", 0, 0.1727, 0.0562]]}}, "values": {"formation_energy_eV_per_atom": -0.187, "energy_above_hull_meV_per_atom": 68, "cohesive_energy_eV_per_atom": 3.41, "band_gap_eV": 0.0, "states_at_fermi_level_per_eV_per_atom": 0.22, "unenhanced_sommerfeld_coefficient_mJ_per_K2_per_mol_of_atoms": 0.52, "density_g_per_cm3": 3.66, "volume_Å3_per_atom": 19.36, "magnetic_order": "none", "dimensions_of_bonding": 3, "is_polar": false, "nearest_neighbours_Å": {"Ag–Al": 2.56, "Al–Al": 2.69, "Ca–Al": 2.98}, "neighbours": {"Ca": "13 Al at 2.98 to 3.57 Å and 2 Ag at 3.16 Å", "Ag": "7 Al (1 at 2.56, 2 at 2.61 and 4 at 2.66 Å) and 2 Ca at 3.16 Å", "Al1": "6 Al (2 at 2.77 and 4 at 2.94 Å) and 4 Ca at 3.34 Å", "Al2": "1 Ag at 2.56 Å, 8 Al (4 at 2.94 and 4 at 3.02 Å) and 3 Ca (1 at 2.98 and 2 at 3.57 Å)", "Al3": "3 Ag (1 at 2.61 and 2 at 2.66 Å), 6 Al at 2.69 to 3.29 Å and 3 Ca (2 at 3.12 and 1 at 3.49 Å)"}, "lowest_mixture_of_other_formulas": [{"formula": "Ca2AgAl7", "space_group": "P4mm", "share_of_atoms": 0.556, "formation_energy_eV_per_atom": -0.278, "structure_is_by_analogy": true}, {"formula": "CaAg2Al3", "space_group": "P6/mmm", "share_of_atoms": 0.333, "formation_energy_eV_per_atom": -0.302, "structure_is_from": "Alexandria"}, {"formula": "Al", "share_of_atoms": 0.111}], "energy_above_that_mixture_meV_per_atom": 68}, "notes_on_the_results": {"notes": ["No moments survive from a start with parallel spins."]}, "run_times": {"relaxation_and_ground_state": ["The learned potential PET-MAD, first guess at the structure, which DFT may not use (12 atoms): 10 s on 4 vCPUs (Intel Xeon).", "r²SCAN single point, 3 runs (12 atoms): from 11 s (160 k-points, light settings) to 14 s (160 k-points, spin-polarised, light settings) on 4 vCPUs (AMD EPYC), summing to 38 s.", "r²SCAN single point (12 atoms, 384 k-points): 7 s on 16 vCPUs (AMD EPYC).", "r²SCAN relaxation, 2 runs (12 atoms): 10 s (162 k-points, 7 steps) and 12 s (384 k-points, 4 steps) on 16 vCPUs (AMD EPYC).", "r²SCAN single point with band energies (12 atoms, 216 k-points, bands at 208 k-points): 9 s on 16 vCPUs (AMD EPYC).", "Together these used 13 vCPU-minutes."]}}